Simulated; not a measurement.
{"formula": "Y2CoRuGa", "space_group": "Imm2", "property": "plasma frequency and Fermi velocity", "method": {"name": "r²SCAN", "program": "The DFT code and BoltzTraP2 26.3.1", "known_error": "In our tests on 28 metals, its plasma frequencies missed the measured ones by 13% in the median and were mostly too high, most of all in the magnets Fe and FeSn, at 1.7 and 2.6 times the measured."}, "notes": ["BoltzTraP2 interpolated the bands from 941 irreducible k-points. The sums over the Fermi surface are at 300 K, without spin–orbit coupling. The plasma frequency is Drude's, unscreened. All electrons are taken to have one mean free path λ, which isn't calculated. Correlations that make electrons heavier are left out.", "These are the figures of the magnetic order that is given, and can change much with that order.", "The remaining notes are on the crystal's structure and ground state.", "r²SCAN puts the magnetic metals Cr, Fe and Co too low in energy beside many of their compounds, so one that has been made can seem unstable, most of all where that element is among its competing phases.", "r²SCAN can give a metal moments that are too large, or that the real one lacks, and can choose the wrong order."], "structure": {"cell": {"a": 4.235, "b": 8.664, "c": 5.304}, "sites": [["Y", "4d", 0, 0.3027, 0], ["Co", "2a", 0, 0, 0.2533], ["Ru", "2a", 0, 0, 0.7138], ["Ga", "2b", 0, 0.5, 0.5002]], "relaxed_in": "r²SCAN", "starting_structure": "a calculated one from the Open Quantum Materials Database"}, "values": {"plasma_frequency_eV": 3.7, "rms_fermi_velocity_1e5_m_per_s": 4.03, "resistivity_times_mean_free_path_1e-16_ohm_m2": 16.1, "lowest_plasma_frequency_eV": 2.56, "highest_plasma_frequency_eV": 4.84, "resistivity_times_mean_free_path_along_best_axis_1e-16_ohm_m2": 10.5, "resistivity_times_mean_free_path_along_worst_axis_1e-16_ohm_m2": 28.4, "spin_polarisation_of_current_percent": 12}, "ground_state": {"method": "r²SCAN", "program": "dft", "energy_above_hull_meV_per_atom": 50, "magnetic_order": "ferromagnetic"}, "notes_on_the_results": {"notes": ["The plasma frequency is 4.84 eV along a, 3.31 along c and 2.56 along b, with a root mean square of 3.70.", "The resistivity times λ is 10.5 × 10⁻¹⁶ Ω m² along a, 18.0 along c and 28.4 along b, with a harmonic mean of 16.1.", "The mean plasma frequency is 2.77 eV for the majority spin and 2.45 eV for the minority spin, which add in squares. In these sums the two spins have 0.29 and 0.33 states per eV and atom, with root-mean-square velocities of 4.43 and 3.66 × 10⁵ m/s. With one relaxation time, the current's spin polarisation is 12%, in favour of the majority spin."]}, "run_times": {"this_property": ["r²SCAN single point with band energies, 5 runs (5 atoms, 960 k-points, spin-polarised): from 18 s (bands at 331 k-points) to 32 s (bands at 941 k-points) on 16 vCPUs (AMD EPYC), summing to 2.0 min.", "BoltzTraP2, band interpolation and Boltzmann transport, 3 runs (5 atoms): from 7 s (7 bands, 130 irreducible k-points) to 10 s (8 bands, 941 irreducible k-points) on 4 vCPUs (AMD EPYC), summing to 25 s.", "Together these used 34 vCPU-minutes."]}}